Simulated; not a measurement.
{"material": "LaZn2", "space_group": "Imma (74)", "method": "Plane-wave PAW DFT in our DFT code, on a perfect, fully ordered crystal, which may really be disordered, or stable only at another pressure or temperature. The main method, r²SCAN, relaxed it at 0 K within its space group, and searched its primitive cell for a lower electronic or magnetic state. Its Fermi surface is in r²SCAN, PBEsol, LAK (the meta-GGA of Lebeda, Aschebrock and Kümmel), HSE06 and r²SCAN with spin–orbit coupling, all from that structure and any moments, with no further search. Spin–orbit coupling is left out unless it's named. The interpolated bands were cut into sheets at a row of energies, for a thermal mean at 295 K, and Chambers's formula was summed over the electrons' semiclassical orbits on them, without magnetic breakdown. Except in any section on phonons, the scattering isn't calculated. Every state is assumed to have either the same mean free path λ or the same relaxation time, whose size then cancels from the weak-field Hall coefficient. In PBEsol, HSE06 and r²SCAN with spin–orbit coupling the sheets are the program's coarser ones, since the run with the usual ones failed. The Hall tensors for assumed scattering in PBEsol, HSE06 and r²SCAN with spin–orbit coupling, at 295 K, and any bands' parts of them, come instead from further runs, in which our own code summed the weak-field limit of Chambers's formula over the sheets' triangles, with no orbits. Those sheets were cut at the usual accuracy, though in PBEsol, HSE06 and r²SCAN with spin–orbit coupling without the program's optional refinement.", "definitions": "The Hall tensor R is that of E = (R B) × J, and is negative for electrons. Its mean is a third of its trace. The Hall density is 1/|eR|, from that mean, and counts the carriers only for a single round pocket. ρλ is the resistivity times an equal path, and its mean is that of the mean conductivity. The Hall mobility is the size of the mean R over the mean resistivity, so in an anisotropic metal it mixes directions. It's left out where the anisotropy is extreme, or puts it above the mobility for every choice of axes. The ballistic conductance is per area of the named plane. x lies along a, y in the plane of a and b, and z at right angles to both.", "tests": "Our tests, as shares of a Hall tensor's largest component (or of 0.5e-10 m³/C, if that is more), for assumed scattering: in the main method, finer meshes and sheets moved about 4,000 metals' tensors at 0 K by a median 0.3%, about one in 100 by over 10%, and the worst by 56%. Our own sum over the triangles stands in for the orbits where the usual sheets failed, where ρλ differs over tenfold between directions, or where the tensors at 0 and 295 K lie very far apart. In PBEsol, VASP with BoltzTraP2 repeated 131 cells of up to 8 atoms within a median 2.5% for equal paths and 5% for equal times, though a tenth were over about 20% off, and the worst 73%. The finer settings moved the mean transverse magnetoresistance at 100 T nm by a median 0.3% of itself and up to 20%, where it's over 0.001%. HSE06's k-mesh is twice as coarse as the others', and neither it nor the phonons' meshes were tested.", "lab_check": "Our Hall coefficients missed their lab check, which was fixed beforehand for equal paths. In 15 nonmagnetic compounds at room temperature, two of them silicides and none an aluminide, the main method's differed from the measured ones by a median 59%, with one sign wrong, and 5 of 14 elements' signs were wrong too. For equal times the compounds' differed by 57%, with no sign wrong. With the phonons' own scattering they differed by 39%, with no sign wrong, in the 14 that gave a value. Most of the measurements are of films or were read off figures, and three doubtful ones were left out. Other studies of three of our worst misses, which we looked for only afterwards, differ from those used by up to tenfold and lie nearer to ours, so these figures may overstate our errors up to twofold.", "series": ["The La–Zn system: Hall coefficients", "Crystals in Imma with 4 Zn and 2 X in the primitive cell: Hall coefficients"], "doubts": ["Some of these results are doubtful; see the notes after them."], "with_the_phonons'_scattering": "Its phonons weren't calculated, so its stability is unchecked too.", "Hall_coefficient_at_295_K_for_assumed_scattering_1e-10_m3_C": {"r²SCAN": {"equal_mean_free_paths": {"field along a": 0.314, "field along b": -2.19, "field along c": 4.57, "mean": 0.897}, "equal_relaxation_times": {"field along a": 0.399, "field along b": -2.0, "field along c": 3.39, "mean": 0.598}}, "PBEsol": {"equal_mean_free_paths": {"field along a": 0.01, "field along b": -2.68, "field along c": 5.04, "mean": 0.792}, "equal_relaxation_times": {"field along a": -0.203, "field along b": -4.92, "field along c": 2.47, "mean": -0.886}}, "LAK": {"equal_mean_free_paths": {"field along a": 0.08, "field along b": -1.71, "field along c": 4.23, "mean": 0.865}, "equal_relaxation_times": {"field along a": 0.207, "field along b": -0.636, "field along c": 3.9, "mean": 1.16}}, "HSE06": {"equal_mean_free_paths": {"field along a": -0.556, "field along b": -2.4, "field along c": 4.72, "mean": 0.587}, "equal_relaxation_times": {"field along a": -1.07, "field along b": -5.26, "field along c": 2.59, "mean": -1.25}}, "r²SCAN with spin–orbit coupling": {"equal_mean_free_paths": {"field along a": 0.076, "field along b": -2.39, "field along c": 4.68, "mean": 0.786}, "equal_relaxation_times": {"field along a": -0.085, "field along b": -1.9, "field along c": 3.72, "mean": 0.578}}}, "its_mean_for_equal_paths": {"sign": "All 5 methods with a value have it positive, though they share that assumption.", "range_across_methods_1e-10_m3_C": 0.31, "as_percent_of_their_mean_size": 39.0, "equal_times_give_the_opposite_sign_in": ["PBEsol", "HSE06"]}, "from_that_mean": {"r²SCAN": {"sign": "as of holes", "Hall_density_1e22_per_cm3": 6.95, "Hall_density_per_atom": 1.54, "Hall_mobility_for_each_nm_of_path_cm2_V_s": 0.643}, "LAK": {"sign": "as of holes", "Hall_density_1e22_per_cm3": 7.21, "Hall_density_per_atom": 1.59, "Hall_mobility_for_each_nm_of_path_cm2_V_s": 0.617}, "r²SCAN with spin–orbit coupling": {"sign": "as of holes", "Hall_density_1e22_per_cm3": 7.94, "Hall_density_per_atom": 1.76, "Hall_mobility_for_each_nm_of_path_cm2_V_s": 0.54}}, "by_band_in_r²SCAN_for_equal_paths": {"about": "The bands near the Fermi level, upwards in energy, but for those with next to no part. Two that a screw axis sticks together on a face of the zone count as one.", "bands": [{"percent_of_the_conductivity": 8.9, "part_of_the_mean_Hall_coefficient_1e-10_m3_C": 1.31}, {"percent_of_the_conductivity": 41.7, "part_of_the_mean_Hall_coefficient_1e-10_m3_C": 2.91}, {"percent_of_the_conductivity": 49.5, "part_of_the_mean_Hall_coefficient_1e-10_m3_C": -3.32}]}, "magnetoresistance": {"about": "The rise of the resistivity in a field, in % and to no finer than 0.001, for equal paths. It depends only on the field times the path. A mean is over fields and currents along x, y and z. These values have no lab check.", "transverse_mean": {"r²SCAN": {"100 T nm": 2.5, "1000 T nm": 54.0}, "PBEsol": {"100 T nm": 2.7, "1000 T nm": 59.0}, "LAK": {"100 T nm": 2.3, "1000 T nm": 52.0}, "HSE06": {"100 T nm": 2.4, "1000 T nm": 54.0}, "r²SCAN with spin–orbit coupling": {"100 T nm": 2.2, "1000 T nm": 53.0}}, "longitudinal_mean": {"r²SCAN": {"100 T nm": 1.4, "1000 T nm": 30.0}, "PBEsol": {"100 T nm": 1.5, "1000 T nm": 30.0}, "LAK": {"100 T nm": 1.3, "1000 T nm": 28.0}, "HSE06": {"100 T nm": 1.3, "1000 T nm": 27.0}, "r²SCAN with spin–orbit coupling": {"100 T nm": 1.2, "1000 T nm": 28.0}}, "in_r²SCAN_at_100_T_nm": {"field along x": {"current along x": 1.4, "current along y": 2.3, "current along z": 2.6}, "field along y": {"current along x": 3.1, "current along y": 1.3, "current along z": 2.4}, "field along z": {"current along x": 2.5, "current along y": 2.1, "current along z": 1.6}}}, "Fermi_surface": {"r²SCAN": {"rho_lambda_1e-16_ohm_m2": {"along a": 13.9, "along b": 12.9, "along c": 15.3, "mean": 14.0}, "mean_speed_1e5_m_s": 3.95, "ballistic_conductance_1e15_S_m2": {"(001)": 0.492, "(100)": 0.523, "(010)": 0.545, "(110)": 0.559, "(101)": 0.519, "(011)": 0.532, "(111)": 0.541}}, "PBEsol": {"rho_lambda_1e-16_ohm_m2": {"along a": 13.7, "along b": 13.0, "along c": 15.8, "mean": 14.1}, "mean_speed_1e5_m_s": 3.79, "ballistic_conductance_1e15_S_m2": {"(001)": 0.483, "(100)": 0.525, "(010)": 0.54, "(110)": 0.558, "(101)": 0.516, "(011)": 0.52, "(111)": 0.538}}, "LAK": {"rho_lambda_1e-16_ohm_m2": {"along a": 14.0, "along b": 13.0, "along c": 15.3, "mean": 14.0}, "mean_speed_1e5_m_s": 4.01, "ballistic_conductance_1e15_S_m2": {"(001)": 0.491, "(100)": 0.518, "(010)": 0.539, "(110)": 0.555, "(101)": 0.515, "(011)": 0.531, "(111)": 0.538}}, "HSE06": {"rho_lambda_1e-16_ohm_m2": {"along a": 14.7, "along b": 13.1, "along c": 16.3, "mean": 14.6}, "mean_speed_1e5_m_s": 4.66, "ballistic_conductance_1e15_S_m2": {"(001)": 0.463, "(100)": 0.492, "(010)": 0.526, "(110)": 0.534, "(101)": 0.488, "(011)": 0.509, "(111)": 0.516}}, "r²SCAN with spin–orbit coupling": {"rho_lambda_1e-16_ohm_m2": {"along a": 14.2, "along b": 13.6, "along c": 16.2, "mean": 14.6}, "mean_speed_1e5_m_s": 3.88, "ballistic_conductance_1e15_S_m2": {"(001)": 0.468, "(100)": 0.509, "(010)": 0.52, "(110)": 0.54, "(101)": 0.501, "(011)": 0.506, "(111)": 0.52}}}, "at_0_K": {"Hall_coefficient_1e-10_m3_C": {"r²SCAN": {"equal_mean_free_paths": {"field along a": -0.277, "field along b": -1.87, "field along c": 4.01, "mean": 0.621}, "equal_relaxation_times": {"field along a": 0.282, "field along b": -1.98, "field along c": 3.22, "mean": 0.505}}}, "largest_change_of_a_component_with_finer_meshes_and_sheets_in_r²SCAN": {"equal_mean_free_paths": {"1e-10_m3_C": 0.008, "percent_of_the_largest_component": 0.2}, "equal_relaxation_times": {"1e-10_m3_C": 0.009, "percent_of_the_largest_component": 0.3}}}, "copper_calculated_likewise": {"Hall_coefficient_at_295_K_1e-10_m3_C": {"with_the_phonons'_scattering": {"r²SCAN": -0.399, "PBEsol": -0.389, "RPBE": -0.477}, "equal_mean_free_paths": {"r²SCAN": -0.357, "PBEsol": -0.358, "LAK": -0.35, "HSE06": -0.375}, "equal_relaxation_times": {"r²SCAN": -0.452, "PBEsol": -0.453, "LAK": -0.444, "HSE06": -0.472}}, "transverse_magnetoresistance_at_100_T_nm_percent": {"r²SCAN": 0.027, "PBEsol": 0.027, "LAK": 0.027, "HSE06": 0.028}}, "structure_in_r²SCAN": {"conventional_cell": {"lengths_A": [4.6728, 7.6139, 7.4586], "angles_deg": [90.0, 90.0, 90.0]}, "primitive_vectors_A": [[-2.3364, 3.8069, 3.7293], [2.3364, -3.8069, 3.7293], [2.3364, 3.8069, -3.7293]], "fractional_sites": [["La", 0.2936, 0.0436, 0.25], ["La", 0.7064, 0.9564, 0.75], ["Zn", 0.7271, 0.6635, 0.0636], ["Zn", 0.0999, 0.6635, 0.4364], ["Zn", 0.9001, 0.3365, 0.5636], ["Zn", 0.2729, 0.3365, 0.9364]]}, "notes_on_the_results": {"doubts": ["In HSE06 the program warned of a possible lower state, with a gap or unpaired spins, though true metals can get that warning too. None was searched for.", "In r²SCAN its bands' parts of the mean Hall coefficient for equal paths nearly cancel, so unequal scattering could change even its sign."]}, "run_times": ["r²SCAN relaxation of the crystal, with a search for lower electronic states, in our DFT code (6 atoms): 871 s on 32 vCPUs (AMD EPYC 9755).", "r²SCAN Fermi sheets at 295 K, with their orbits in a magnetic field, in our DFT code (6 atoms): 763 s on 16 vCPUs (Intel Xeon).", "r²SCAN Fermi sheets at 0 K, with their orbits in a magnetic field, in our DFT code, 2 runs (6 atoms): 125 to 201 s each on 16 vCPUs (Intel Xeon).", "PBEsol Fermi sheets at 295 K, with their orbits in a magnetic field, in our DFT code, in which at least one calculation stopped for want of memory: 258 s on 16 vCPUs (Intel Xeon).", "PBEsol Fermi sheets at 295 K, with their orbits in a magnetic field, in our DFT code (6 atoms): 36 s on 16 vCPUs (AMD EPYC).", "LAK Fermi sheets at 295 K, with their orbits in a magnetic field, in our DFT code (6 atoms): 457 s on 16 vCPUs (Intel Xeon).", "HSE06 Fermi sheets at 295 K, with their orbits in a magnetic field, in our DFT code, in which at least one calculation stopped for want of memory: 515 s on 16 vCPUs (Intel Xeon).", "HSE06 Fermi sheets at 295 K, with their orbits in a magnetic field, in our DFT code (6 atoms): 47 s on 16 vCPUs (AMD EPYC).", "r²SCAN with spin–orbit coupling Fermi sheets at 295 K, with their orbits in a magnetic field, in our DFT code, in which at least one calculation stopped for want of memory: 302 s on 16 vCPUs (Intel Xeon).", "r²SCAN with spin–orbit coupling Fermi sheets at 295 K, with their orbits in a magnetic field, in our DFT code (6 atoms): 193 s on 16 vCPUs (Intel Xeon).", "PBEsol Fermi sheets at 295 K, for the sum over their triangles, in our DFT code (6 atoms): 21 s on 16 vCPUs (AMD EPYC).", "HSE06 Fermi sheets at 295 K, for the sum over their triangles, in our DFT code (6 atoms): 69 s on 16 vCPUs (AMD EPYC).", "r²SCAN with spin–orbit coupling Fermi sheets at 295 K, for the sum over their triangles, in our DFT code (6 atoms): 273 s on 16 vCPUs (Intel Xeon)."]}